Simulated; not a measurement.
{"formula": "Ca3HfTa3N8", "space_group": "R-3m", "property": "relaxed structure and formation energy", "method": {"name": "r²SCAN", "program": "dft", "known_error": "On compounds other than oxides and halides in our tests, it missed measured formation enthalpies by 0.06 eV per atom and volumes by 1.6% on average. Its competing phases and elements may have used any of our builds. Put on one zero, their energies agreed within 0.13 meV per atom in nine of ten, but about one magnetic run in fifty ended in another state."}, "notes": ["A learned potential took the relaxation's first steps, and DFT finished it. No distortion of lower symmetry was looked for, except any that an order of spins or orbitals brings, so the crystal may be unstable against one.", "The values with spin–orbit coupling rest on a further run, with no atom moved. All the others leave it out.", "The hull is built from a list of measured and predicted phases of these elements, in the same method. Most of those were relaxed by a learned potential and then loosely by DFT, which in a few left the potential's cell as it was.", "In our tests the cohesive energies of 22 transition metals missed by 0.4 eV per atom on average, and a compound carries its elements' errors in proportion.", "The states at the Fermi level are averaged over about 0.1 eV.", "A label such as N1 counts that element's sites, in the structure's order.", "The formation energy is relative to fcc Ca, hcp Hf, bcc Ta and N₂ molecules.", "Our list of phases has no other structure of this formula, so none was compared."], "values": {"formation_energy_eV_per_atom": -1.469, "energy_above_hull_meV_per_atom": 58, "cohesive_energy_eV_per_atom": 6.46, "band_gap_eV": 0.0, "states_at_fermi_level_per_eV_per_atom": 0.15, "unenhanced_sommerfeld_coefficient_mJ_per_K2_per_mol_of_atoms": 0.35, "density_g_per_cm3": 8.21, "volume_Å3_per_atom": 12.85, "magnetic_order": "none", "formation_energy_with_spin_orbit_eV_per_atom": -1.466, "band_gap_with_spin_orbit_eV": 0.0, "states_at_fermi_level_with_spin_orbit_per_eV_per_atom": 0.15, "dimensions_of_bonding": 3, "is_polar": false, "nearest_neighbours_Å": {"Ta–N": 2.12, "Hf–N": 2.17, "Ca–N": 2.43}, "neighbours": {"Ca": "6 N (2 at 2.43 and 4 at 2.49 Å) [CaN₆ octahedron, angles 80 to 100°]", "Hf": "6 N at 2.17 Å and 6 Ta at 3.15 Å [HfN₆ octahedron, angles 84 to 96°]", "Ta": "6 N (4 at 2.12 and 2 at 2.18 Å), 2 Hf at 3.15 Å and 4 Ta at 3.15 Å [TaN₆ octahedron, angles 86 to 94°]", "N1": "3 Ta at 2.18 Å and 3 Ca at 2.43 Å", "N2": "2 Ta at 2.12 Å, 1 Hf at 2.17 Å and 2 Ca at 2.49 Å"}, "shortest_distances_of_other_pairs_Å": {"Ca–Ca": 3.15, "Ca–Hf": 3.34, "Ca–Ta": 3.34}, "lowest_mixture_of_other_formulas": [{"formula": "CaHfTa2N5", "space_group": "Cmcm", "share_of_atoms": 0.6, "formation_energy_eV_per_atom": -1.559, "structure_is_from": "our own calculations"}, {"formula": "Ca2TaN3", "space_group": "Cmc2_1", "share_of_atoms": 0.4, "formation_energy_eV_per_atom": -1.48, "structure_is_by_analogy": true}], "energy_above_that_mixture_meV_per_atom": 58}, "structure": {"cell": {"a": 6.303, "c": 16.808}, "sites": [["Ca", "9d", 0.5, 0, 0.5], ["Hf", "3a", 0, 0, 0], ["Ta", "9e", 0.5, 0, 0], ["N", "6c", 0, 0, 0.2624], ["N", "18h", 0.1633, 0.8367, 0.6001]], "relaxed_in": "r²SCAN", "before_relaxation": {"source": "a calculated one from the Alexandria database", "space_group": "R-3m", "cell": {"a": 6.333, "c": 16.914}, "sites": [["Ca", "9d", 0.5, 0, 0.5], ["Hf", "3a", 0, 0, 0], ["Ta", "9e", 0.5, 0, 0], ["N", "6c", 0, 0, 0.2621], ["N", "18h", 0.1635, 0.8365, 0.5999]]}}, "notes_on_the_results": {"notes": ["Through its 6 N, Ca shares edges with 4 Ca, 2 Hf and 4 Ta, and corners with 6 Ta. Through its 6 N, Hf shares edges with 6 Ca and 6 Ta. Through its 6 N, Ta shares edges with 4 Ca, 2 Hf and 4 Ta, and corners with 6 Ca.", "No lower state came from starting with parallel spins."]}, "run_times": {"relaxation_and_ground_state": ["The learned potential PET-MAD, first guess at the structure, which DFT may not use (15 atoms): 12 s on 4 vCPUs (AMD EPYC).", "r²SCAN single point, 5 runs (15 atoms): from 14 s (6×6×6 k-mesh, light settings) to 23 s (6×6×6 k-mesh, spin-polarised, light settings) on 4 vCPUs (AMD EPYC), summing to 96 s.", "r²SCAN relaxation (15 atoms, 6×6×6 k-mesh, 5 steps): 12 s on 16 vCPUs (AMD EPYC).", "r²SCAN single point with band energies (15 atoms, 320 k-points, bands at 162 k-points): 17 s on 16 vCPUs (AMD EPYC).", "r²SCAN single point with density of states (15 atoms, 100 k-points, 800-point k-mesh for the density of states): 12 s on 16 vCPUs (AMD EPYC).", "r²SCAN+SOC single point with density of states (15 atoms, 100 k-points, 800-point k-mesh for the density of states): 33 s on 16 vCPUs (AMD EPYC).", "Together these used 27 vCPU-minutes."]}}